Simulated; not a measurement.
{"step": "H in the O vacancy + H on a nearby anion → the vacancy + H₂, in a cell of charge +2", "site": "a vacancy of O", "place": "0.3 Å into the amorphous Al₂O₃ from interface 1, the upper (110) face of In₀.₅Ga₀.₅As under Al₂O₃", "stack": "Al₂O₃ on In₀.₅Ga₀.₅As(110)", "series": ["the reactions of one O vacancy (at O114, a vacancy of O) in a stack of Al₂O₃ on In₀.₅Ga₀.₅As(110), by the reagent"], "model": "The clean cell has 262 atoms and is 11.8 × 12.5 Å in the plane. It repeats 18 Å of In₀.₅Ga₀.₅As and 12 Å of amorphous Al₂O₃, with no vacuum. The cell is a periodic stack of 18 Å of In₀.₅Ga₀.₅As(110), at its own r²SCAN lattice in the plane, and 12 Å of amorphous Al₂O₃, of about 3.2 g/cm³. The alloy is ordered, with In and Ga in alternate (110) planes, and Ga in the outer ones. The channel's two faces have 8 Ga–O, 4 As–Al, 2 Ga–H and 2 As–H bonds. The film has just enough oxygen to close every shell. The learned potentials NEP89 and PET-MAD melted the film and cooled it over about 110 ps, with restraints that kept the faces' chosen bonds, the layers and a small dipole, and kept it from crystallising. It was chosen from several such quenches for a clean gap and a weak field in the channel, in r²SCAN. r²SCAN made and undid 12 defects in it, to let it settle, and relaxed its atoms and its period. A real interface has many local structures, and this is only one model. Its faces' As was allowed to bond to the film's metal but not to O, which sets a large dipole. Six As and two Ga atoms there are threefold. In HSE06 the film's bands, and probably its defects' levels with them, lie 1.5 eV lower against the channel than on a cation-terminated (001) face, and the barrier for electrons is 1.2 eV in place of 2.8. Measured barriers are nearer the latter.", "method": "Plane-wave PAW DFT in our DFT code, with waves that fade out about a cutoff of 510 eV and end at 561, the one k-point (¼, ¼, ¼) and 0.01 eV of Gaussian smearing. A model of springs sketched routes for this step, with its possible partners and the sides from which they meet. PET-MAD and another learned potential followed those, and proposed 6 routes. The meta-GGA r²SCAN took a single point at each one's top, and relaxed the ends of the lowest 2, with all atoms free in a fixed lattice. It ran a climbing-image nudged elastic band of five inner images on 2 of them, and the one with about the lowest top is given, with a preference for the named bonds and for low ends. The values in the screened hybrid HSE06 and the double range-separated hybrid HISS are single points on r²SCAN's structures. A charge's periodic images are removed by this study's own solution of Komsa and Pasquarello's model for layered dielectrics. A band edge is the bulk's in the same functional, lined up by the potential in its layer. Every functional's start, top and end were solved with a search for lower electronic states. This is one step at one site of one model, and another mechanism can be lower. The energies have no vibrations, tunnelling or temperature.", "known_errors": "Against 10 measured activation energies of H₂'s reaction with dangling bonds and of the H's loss, with zero-point terms, HSE06 was 0.35 eV off on average (16% of their size). That missed our marks, but beat predicting no change between like cases. The others' mean misses were: HISS 0.36 eV (17%), r²SCAN 0.39 eV (18%). At the Si and Ge of a channel, its barriers counted from H₂ in the gas were on average 0.33 eV too low (21%), and its energies to free an H atom 0.48 eV too high (18%). Some of the measured barriers count from H₂ dissolved in the oxide, which could move that first error by 0.1 eV (6%) either way. Those are all in Si, SiGe, SiC or SiO₂, and no other material's, passivant's or step's energy was checked. In 162 cases drawn at random, a wider search from another seed found a top over 0.1 eV lower in r²SCAN for 11, by up to 1.05 eV (65% of its barrier). In 124 cases, VASP's r²SCAN barrier on the same structures differed by 0.01 eV on average (0.9%).", "notes": ["In r²SCAN the program warned that an end may lie above its minimum, which would make the barrier from it too low.", "In r²SCAN the path from the end has to climb at least 1.34 eV out of a well past the top, which is more than its barrier. So no rate is given that way.", "In r²SCAN the path passes a well of at least 1.34 eV, so it is more than one step, and only one of its tops was climbed.", "In r²SCAN the path dips at least 1.34 eV under its start on that side of the top, so the barrier from that dip is higher.", "The hybrids' values are single points on r²SCAN's path.", "In HSE06, HISS and r²SCAN the top has a hole in the stack's own bands, or on atoms further from the site. Its energy then may depend on this thin cell, so no barrier or reaction energy uses it.", "In HSE06, HISS and r²SCAN the end has a hole in the stack's own bands, or on atoms further from the site. Its energy then may depend on this thin cell, so no barrier or reaction energy uses it."], "conventions": "The reaction energy is the end's less the start's. Each is this route's own local minimum, with the reactants or the products side by side, and their lowest form can lie well under it. Atoms keep their numbers in the clean stack, but for added ones and the site's own H, which follow those, and z runs across the layers. Each near atom is given in one periodic image, so a bond may cross the cell's edge. An IAO charge is an atom's charge in our DFT code's intrinsic atomic orbitals. This thin cell's gap is wider than the bulk's, so it can hold a carrier on atoms that it would leave in a thick layer.", "bonds_in_r²SCAN": {"broken": ["Al189–H263", "O231–H264", "Al238–H263"], "formed": ["Ga104–O193", "Ga106–Al189", "Ga106–Al238", "Al153–O231", "H263–H264"]}, "paths": {"r²SCAN": {"note": "These energies are of the electronic state that the band followed. With the atoms unmoved, the search for lower states lowered the end by 0.12 eV. Only the start, top and end were searched.", "distance_along_it_angstrom": [0.0, 1.54, 2.46, 4.03, 5.25, 6.05, 7.01], "uncorrected_energy_eV": [0.0, -1.34, -1.3, 0.76, 0.48, 0.42, 0.37], "lengths_angstrom": {"Ga104–O193": [2.77, 2.62, 2.4, 2.24, 2.18, 2.15, 2.15], "Ga106–Al189": [3.57, 3.7, 3.62, 2.89, 2.77, 2.81, 2.81], "Ga106–Al238": [3.69, 3.64, 3.55, 2.96, 2.8, 2.79, 2.78], "Ga106–H263": [2.54, 2.66, 2.6, 2.76, 2.92, 2.76, 3.2], "Al153–O231": [2.82, 2.04, 2.02, 2.05, 2.03, 2.02, 2.02], "Al189–H263": [1.71, 1.73, 1.75, 2.66, 3.51, 3.68, 3.64], "O231–H264": [1.08, 2.85, 3.1, 3.08, 3.6, 4.07, 4.39], "Al238–H263": [1.77, 1.77, 1.77, 2.12, 2.26, 2.33, 2.63], "H263–H264": [2.4, 2.6, 2.47, 0.85, 0.77, 0.75, 0.76]}}}, "hydrogen's_vibrations_in_r²SCAN": {"moving_atoms_with_all_others_held": ["H263", "H264"], "harmonic_modes_per_cm": {"start": [823, 838, 1185, 1308, 1461, 1671], "top": [11, 507, 738, 872, 912, 2449], "end": [269, 351, 428, 556, 618, 4095]}, "note": "The top's unstable mode needs atoms that are held here, so it isn't among these, and the top's zero-point term keeps a mode too many.", "zero_point_energy_to_add_eV": {"barrier": {"H": -0.111, "D": -0.079}, "reverse_barrier": {"H": -0.051, "D": -0.036}, "reaction_energy": {"H": -0.06, "D": -0.043}}}, "electrons_in_HSE06": {"gap of In₀.₅Ga₀.₅As, eV": 0.52, "start": {"iao_charges": {"H263": -0.21, "H264": 0.31, "Al189": 1.23, "Al238": 1.27, "Ga106": 0.23, "O231": -0.81}}, "top": {"iao_charges": {"H263": -0.04, "H264": 0.01, "Al189": 1.08, "Al238": 1.14, "Ga106": 0.03, "O231": -0.9}, "hirshfeld_spins": {"As102": 0.32, "Al189": 0.07, "Ga106": 0.06, "As105": 0.06}}, "end": {"iao_charges": {"H263": 0.04, "H264": -0.02, "Al189": 1.07, "Al238": 1.13, "Ga106": -0.02, "O231": -0.9}, "hirshfeld_spins": {"As105": 0.61}}}, "ends_in_r²SCAN": {"start": [{"atom": "H263", "bonds_angstrom": {"Al189": 1.71, "Al238": 1.768}, "bond_angles_degrees": [95.8]}, {"atom": "H264", "bonds_angstrom": {"O231": 1.08}}, {"atom": "Al189", "bonds_angstrom": {"O193": 1.647, "H263": 1.71, "O231": 1.776, "O187": 1.822}, "bond_angles_degrees": [90.2, 92.6, 102.9, 106.6, 126.3, 130.5]}, {"atom": "Al238", "bonds_angstrom": {"O155": 1.726, "H263": 1.768, "O262": 1.835, "O232": 1.849, "O187": 1.916}}, {"atom": "Ga106", "bonds_angstrom": {"As95": 2.438, "As105": 2.452, "As108": 2.55}, "bond_angles_degrees": [114.6, 117.6, 126.3]}, {"atom": "O231", "bonds_angstrom": {"H264": 1.08, "Al172": 1.766, "Al189": 1.776}, "bond_angles_degrees": [104.1, 109.7, 141.5]}], "end": [{"atom": "H263", "bonds_angstrom": {"H264": 0.756}}, {"atom": "H264", "bonds_angstrom": {"H263": 0.756}}, {"atom": "Al189", "bonds_angstrom": {"O193": 1.713, "O231": 1.759, "O187": 1.904, "Ga106": 2.812}, "bond_angles_degrees": [98.4, 99.0, 101.4, 104.0, 111.3, 137.6]}, {"atom": "Al238", "bonds_angstrom": {"O155": 1.742, "O262": 1.869, "O232": 1.888, "O187": 1.949, "Ga106": 2.779}}, {"atom": "Ga106", "bonds_angstrom": {"As95": 2.504, "As105": 2.507, "As108": 2.624, "Al238": 2.779, "Al189": 2.812}}, {"atom": "O231", "bonds_angstrom": {"Al172": 1.742, "Al189": 1.759, "Al153": 2.019}, "bond_angles_degrees": [95.7, 120.8, 143.4]}]}, "near_atoms_in_r²SCAN_angstrom": {"start": {"H264": [0.8, 1.17, 0.64], "H263": [-1.6, 1.21, 0.5], "As102": [1.46, 0.06, -0.9], "O232": [-0.69, -0.21, 2.8], "Al238": [-2.21, 0.4, 1.94], "O231": [0.64, 1.87, 1.45], "O124": [2.23, -0.3, 2.46], "In90": [0.02, -0.18, -3.04], "Al189": [-0.99, 2.58, 1.31], "Ga106": [-3.33, 1.81, -1.28], "Al172": [1.86, 1.43, 2.64], "O115": [-1.94, -3.09, 0.93], "As95": [-1.67, 1.79, -3.06], "O155": [-3.22, -1.0, 1.92], "Ga100": [3.11, 1.9, -1.25], "Ga107": [-2.87, -2.48, -0.95], "O187": [-1.79, 2.03, 2.85], "As99": [1.57, 3.85, -0.99], "Al148": [-0.74, 1.27, 4.12], "As108": [-4.4, -0.46, -0.79], "O262": [-3.82, 1.25, 1.75], "O188": [1.1, 1.38, 4.21], "Al243": [-2.91, -2.62, 2.34], "O244": [3.05, 2.7, 2.27], "Al153": [2.28, 4.16, 1.27], "O193": [-1.34, 4.18, 1.13], "Al163": [-4.91, -0.15, 1.68], "O184": [-1.53, 0.21, 5.29], "Al168": [-3.9, 2.57, 2.84], "As105": [-4.13, 3.99, -0.49], "O180": [1.09, 5.06, 2.33], "Al147": [-0.75, 5.57, 2.01], "Ga104": [-2.42, 5.85, -0.8]}, "top, those over 0.1 Å from the start": {"H264": [0.0, 0.0, 0.0], "H263": [-0.75, 0.29, 0.28], "As102": [1.62, -0.04, -1.17], "O232": [-0.7, -0.09, 2.74], "Al238": [-2.23, 0.47, 1.79], "O231": [0.63, 2.52, 1.66], "O124": [2.12, -0.24, 2.34], "In90": [0.01, -0.24, -3.17], "Al189": [-1.05, 2.77, 1.19], "Ga106": [-2.83, 1.72, -0.82], "Al172": [1.72, 1.5, 2.55], "O187": [-1.88, 2.12, 2.75], "Al148": [-0.8, 1.34, 4.03], "As108": [-4.27, -0.47, -0.75], "Al153": [2.0, 4.01, 1.33], "O193": [-1.46, 4.41, 1.08], "As105": [-4.05, 3.91, -0.47], "O180": [1.01, 5.19, 2.35], "Al147": [-0.76, 5.71, 2.06], "Ga104": [-2.26, 5.68, -0.59]}, "end, those over 0.1 Å from the start": {"H264": [-1.18, -1.14, 0.26], "H263": [-0.61, -0.69, 0.06], "O232": [-0.65, -0.03, 2.67], "Al238": [-2.22, 0.5, 1.77], "O231": [0.64, 2.58, 1.71], "O124": [2.17, -0.24, 2.39], "In90": [0.11, -0.24, -2.99], "Al189": [-1.02, 2.75, 1.17], "Ga106": [-2.72, 1.58, -0.75], "Al172": [1.74, 1.51, 2.54], "As95": [-1.62, 1.71, -2.99], "O155": [-3.19, -0.93, 2.0], "Ga107": [-2.9, -2.63, -0.91], "O187": [-1.9, 2.15, 2.75], "Al148": [-0.78, 1.37, 4.0], "As108": [-4.26, -0.54, -0.74], "O262": [-3.92, 1.28, 1.71], "Al153": [2.01, 4.01, 1.33], "O193": [-1.47, 4.4, 1.05], "O184": [-1.55, 0.28, 5.19], "As105": [-3.94, 3.77, -0.75], "O180": [1.02, 5.2, 2.35], "Al147": [-0.74, 5.7, 2.06], "Ga104": [-2.2, 5.63, -0.55]}}, "other_routes_in_r²SCAN": ["Its top lies 0.44 eV under the given one's, and in it H263–H264 doesn't change as named."], "run_times": ["r²SCAN relaxation in our DFT code (262 atoms): 150 s on 16 vCPUs (AMD EPYC).", "r²SCAN single point with a search for lower states in our DFT code, 5 runs (262 to 263 atoms): 126 to 876 s each on 32 vCPUs (AMD EPYC, Intel Xeon).", "sketches of the reaction's routes from a model of springs: 4 s on 2 vCPUs (AMD EPYC).", "searches for saddles and their ends with a learned potential, and not DFT (263 atoms): 79 s on one shared H100.", "r²SCAN single point in our DFT code, 6 runs (263 atoms): 70 to 211 s each on 16 vCPUs (AMD EPYC, AMD EPYC 9755, Intel Xeon).", "r²SCAN relaxation of a reaction's end in our DFT code, 11 runs (263 atoms): 243 to 1,215 s each on 16 vCPUs (AMD EPYC, AMD EPYC 9755, Intel Xeon, Intel Xeon 6975P-C, Intel Xeon Platinum 8124M).", "search of the reaction's routes with the learned potential PET-MAD (263 atoms): 1,296 s on 16 vCPUs (Intel Xeon).", "r²SCAN elastic band in our DFT code, 2 runs (263 atoms): 1,479 to 1,658 s each on 32 vCPUs (Intel Xeon).", "HSE06 single point with a search for lower states in our DFT code, 4 runs (263 atoms): 58 to 98 s each on one H100.", "HSE06 single point with a search for lower states in our DFT code (262 atoms): 987 s on 60 vCPUs (AMD EPYC).", "HISS single point with a search for lower states in our DFT code, 5 runs (262 to 263 atoms): 71 to 128 s each on one H100.", "r²SCAN displacements of hydrogen in our DFT code, 3 runs (263 atoms): 561 to 1,170 s each on 16 vCPUs (AMD EPYC, Intel Xeon, Intel Xeon 6975P-C)."]}